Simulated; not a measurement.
{"material": "amorphous SiO₂/largely crystalline HfO₂ with an oxide layer of 75% Po and 25% Ga", "family": "dipole layers between amorphous silica and largely crystalline hafnia", "design": {"dopant": "Po", "codopant": "Ga", "share": 25}, "added_cations_1e14_per_cm2": {"Ga": 1.81, "Po": 5.44}, "method": "Learned potentials made this structure. NEP89 quenched the two films, and PET-MAD relaxed them, and then, with every mass set to 25 u, melted the middle of the stack at 5000 K, held it at 3200 K for 4.5 ps, cooled it to 1400 K in 9 ps and then to 100 K, and relaxed it. r²SCAN at 500 eV (PAW, Γ point, dipole correction) then relaxed it for up to 12 steps, towards 0.12 eV/Å. Atoms tagged 0 stayed where the potentials put them, and those tagged 2 moved as one body. The undoped stacks' and crystalline oxides' values were calculated beforehand in the DFT code, with the same PAW files. A threshold shift is the vacuum step of a blank, which is the same stack with a layer of HfO₂, less this stack's.", "check_against_measurements": "This method missed its check: for six elements, differences between mean shifts were 0.32 V off, where 0.25 was allowed and predicting no change gives 0.44. That supports a large change's direction, and not its size. The other quantities are unchecked. No measured shift was compared for Ga. No measured shift was compared for Po.", "limits": "There is no silicon channel, gate metal or fixed charge, and the layer was put at the interface by hand. The potentials have no explicit long-range electrostatics. PET-MAD's energies favour large dipoles more than r²SCAN's do, so it probably exaggerates differences between layers. The slab's free faces can set its gap. The melt's height is fixed by an assumed volume for each oxide, which the added thickness mostly repeats.", "note": "This is one small glass. Its step scatters from glass to glass by 0.6 to 1.2 V, depending on the layer, so only the mean of many is a prediction. A state's shares are as the DFT code divides it among the atoms, and another division would give other shares.", "zero_of_the_shifts": "The blank only adds HfO₂ to HfO₂, which should shift nothing, yet its vacuum step lies 0.26 ± 0.05 V from that of the stack with no layer, for an unknown cause. So the zero of these shifts is unsure by about that much, and those from the blank were mostly more negative than the measured ones.", "threshold_shift_of_all_cells_V": {"mean": -0.705, "standard_error": 0.066, "cells": 123, "mean_from_the_stack_with_no_layer": -0.446}, "r2SCAN": {"vacuum_step_hafnia_less_silica_eV": -0.282, "slab_gap_eV": 3.476, "highest_filled_state_shares": {"O": 0.95, "Si": 0.0, "Hf": 0.05, "Ga": 0.0, "Po": 0.0}, "lowest_empty_state_shares": {"O": 0.48, "Si": 0.01, "Hf": 0.06, "Ga": 0.0, "Po": 0.44}, "threshold_shift_V": -0.686, "largest_force_left_eV_per_angstrom": 0.302, "dopants": {"Ga": {"effective_coordination_number": 3.98, "oxygen_bond_angstrom": 1.861, "share_of_its_oxygens_on_Si": 0.38, "share_of_its_oxygens_on_Hf": 0.38}, "Po": {"effective_coordination_number": 3.74, "oxygen_bond_angstrom": 2.086, "share_of_its_oxygens_on_Si": 0.14, "share_of_its_oxygens_on_Hf": 0.76}}, "Si_O_Si_bridges": 43, "oxygens_on_one_Si": 9, "O_O_bonds": 0}, "structure_from_the_learned_potentials": {"cell_angstrom": [10.5, 10.5, 30.0], "elements": "O O O Si O O Si O O Si Si Si O O Si Si O Si O Si O Si Si Si O O Si O Si O O O Si Si O O Si O O Si O O Si O O O O O O O O O O Si O Si Si O O Si O O O O O O O O Si O O O O Hf Hf O O O O O O O O Hf Hf O O Hf O O O Hf O O O O Hf Hf O O O O Hf O Hf O O O Hf O Hf Hf O O O O O Hf Hf Hf O O O Hf Hf O O Hf O Hf O O O Hf O Hf O O O O Hf O Hf O O O O Ga O O Po O Po O Ga Po Po O O O O O O Po O Po O", "tags": "01101111001111000100001000001101110101111011110100001100111001111000101021211221222121121211111111222211122221221211122112212211122222112112221111111111111111111111111", "positions_angstrom": [[9.99, 1.163, 5.697], [6.674, 1.473, 16.415], [2.476, 9.047, 9.646], [6.334, 0.602, 7.487], [10.059, 8.438, 9.707], [8.182, 4.593, 10.845], [8.974, 4.566, 12.3], [2.427, 5.342, 13.249], [8.33, 4.993, 8.19], [7.31, 4.896, 9.454], [9.541, 2.546, 9.317], [2.874, 7.511, 10.176], [6.511, 8.779, 10.798], [2.271, 1.434, 9.691], [10.016, 8.405, 8.078], [2.273, 7.023, 7.307], [2.165, 5.665, 6.409], [5.744, 7.577, 10.024], [5.89, 4.426, 8.773], [10.462, 2.546, 6.486], [2.137, 4.033, 8.478], [7.879, 7.685, 6.264], [4.672, 0.447, 12.333], [8.198, 4.75, 6.573], [9.816, 9.944, 7.577], [5.176, 10.099, 6.935], [4.969, 8.501, 7.157], [7.59, 0.715, 6.468], [5.209, 8.338, 14.054], [6.827, 6.432, 9.827], [8.616, 7.689, 7.701], [5.093, 9.828, 13.411], [1.82, 3.028, 9.767], [9.826, 9.372, 11.044], [2.608, 6.528, 8.832], [5.958, 0.733, 11.343], [9.007, 10.452, 6.252], [2.426, 3.843, 11.031], [2.098, 7.365, 11.642], [6.992, 10.3, 10.461], [2.075, 7.669, 14.491], [3.49, 7.952, 6.712], [2.835, 2.007, 14.089], [9.333, 7.843, 15.23], [8.02, 2.547, 9.306], [2.25, 0.58, 14.604], [8.546, 9.016, 5.5], [9.546, 8.549, 12.392], [6.987, 0.029, 8.852], [0.841, 7.789, 7.356], [8.214, 6.169, 5.73], [1.482, 3.083, 6.125], [0.686, 10.314, 11.121], [2.677, 6.964, 13.148], [6.249, 7.796, 6.419], [5.566, 3.624, 7.374], [1.612, 4.204, 12.404], [3.373, 2.97, 15.273], [8.57, 10.434, 10.86], [2.477, 4.132, 6.893], [10.492, 2.224, 8.069], [8.843, 3.153, 13.083], [4.363, 7.108, 10.721], [3.372, 10.423, 11.535], [4.141, 1.768, 13.115], [5.664, 2.043, 7.687], [4.088, 3.887, 6.746], [4.992, 8.235, 8.746], [2.176, 10.451, 10.462], [6.736, 4.058, 6.326], [0.219, 2.95, 10.305], [9.41, 3.754, 6.143], [3.56, 0.418, 22.486], [8.86, 0.259, 20.345], [2.147, 5.674, 22.971], [7.32, 6.849, 18.708], [2.458, 4.338, 18.74], [8.768, 2.176, 24.451], [8.77, 9.172, 24.452], [2.391, 5.657, 20.897], [1.032, 0.425, 22.686], [6.283, 3.926, 22.686], [0.71, 9.175, 24.498], [5.99, 5.408, 18.276], [10.064, 0.424, 24.078], [7.123, 3.763, 18.869], [6.506, 3.478, 14.357], [2.148, 9.174, 22.971], [5.112, 2.397, 21.111], [8.769, 5.676, 24.453], [5.194, 3.804, 16.99], [8.646, 4.0, 20.325], [8.083, 2.12, 20.897], [4.516, 8.411, 15.555], [0.215, 0.429, 19.281], [1.497, 9.066, 16.873], [3.357, 7.268, 20.197], [10.434, 1.817, 17.725], [8.811, 7.419, 22.494], [3.518, 9.172, 24.444], [8.812, 0.42, 22.495], [0.709, 2.175, 24.499], [0.816, 9.026, 19.16], [2.327, 8.968, 20.66], [0.698, 5.282, 18.531], [6.284, 0.427, 22.686], [3.558, 3.922, 22.488], [1.03, 3.924, 22.683], [4.811, 7.424, 24.073], [6.738, 7.893, 14.029], [7.4, 9.175, 22.979], [2.146, 2.175, 22.971], [7.586, 9.215, 20.763], [5.957, 2.175, 24.499], [7.594, 5.655, 20.924], [6.891, 5.844, 16.342], [8.564, 1.214, 18.512], [4.811, 0.423, 24.071], [10.064, 3.924, 24.077], [8.283, 7.442, 16.934], [2.445, 2.242, 20.85], [1.033, 7.424, 22.685], [6.285, 7.426, 22.688], [3.637, 3.927, 20.418], [4.811, 3.924, 24.072], [5.958, 5.674, 24.5], [10.179, 3.471, 19.083], [2.896, 7.44, 16.647], [9.028, 3.135, 16.076], [7.398, 2.176, 22.978], [3.516, 2.172, 24.442], [3.518, 5.676, 24.443], [0.711, 5.673, 24.498], [10.064, 7.424, 24.077], [4.176, 2.53, 18.853], [8.625, 7.408, 20.281], [3.56, 7.42, 22.486], [7.029, 8.99, 16.98], [1.486, 5.958, 16.528], [8.809, 3.923, 22.495], [7.399, 5.675, 22.98], [5.958, 9.177, 24.499], [2.994, 3.034, 17.275], [10.083, 0.604, 16.069], [1.646, 2.849, 13.318], [0.12, 4.772, 12.148], [8.517, 5.784, 13.259], [8.494, 7.586, 13.562], [1.95, 1.459, 17.644], [1.914, 7.155, 18.732], [0.692, 9.708, 15.094], [9.536, 5.616, 17.17], [10.413, 4.84, 15.518], [10.078, 8.925, 20.675], [6.928, 2.013, 18.169], [7.909, 2.08, 14.757], [4.092, 0.941, 20.272], [9.586, 8.102, 18.371], [5.944, 0.537, 18.918], [4.328, 6.11, 17.057], [4.102, 8.53, 18.311], [9.976, 5.839, 20.032], [4.762, 5.686, 19.859], [5.308, 9.919, 17.178], [0.896, 3.564, 16.796], [5.356, 4.884, 15.283], [4.289, 7.214, 13.3]]}, "structure_after_r2SCAN": {"cell_angstrom": [10.5, 10.5, 30.0], "elements": "O O O Si O O Si O O Si Si Si O O Si Si O Si O Si O Si Si Si O O Si O Si O O O Si Si O O Si O O Si O O Si O O O O O O O O O O Si O Si Si O O Si O O O O O O O O Si O O O O Hf Hf O O O O O O O O Hf Hf O O Hf O O O Hf O O O O Hf Hf O O O O Hf O Hf O O O Hf O Hf Hf O O O O O Hf Hf Hf O O O Hf Hf O O Hf O Hf O O O Hf O Hf O O O O Hf O Hf O O O O Ga O O Po O Po O Ga Po Po O O O O O O Po O Po O", "tags": "01101111001111000100001000001101110101111011110100001100111001111000101021211221222121121211111111222211122221221211122112212211122222112112221111111111111111111111111", "positions_angstrom": [[9.99, 1.163, 5.697], [6.614, 1.6, 16.191], [2.514, 9.086, 9.534], [6.334, 0.602, 7.487], [10.091, 8.438, 9.696], [8.212, 4.598, 10.804], [9.046, 4.676, 12.224], [2.514, 5.484, 13.143], [8.33, 4.993, 8.19], [7.31, 4.896, 9.454], [9.571, 2.547, 9.335], [2.905, 7.563, 10.112], [6.521, 8.803, 10.794], [2.345, 1.479, 9.672], [10.016, 8.405, 8.078], [2.273, 7.023, 7.307], [2.165, 5.665, 6.409], [5.758, 7.589, 10.025], [5.89, 4.426, 8.773], [10.462, 2.546, 6.486], [2.137, 4.033, 8.478], [7.879, 7.685, 6.264], [4.701, 0.555, 12.214], [8.198, 4.75, 6.573], [9.816, 9.944, 7.577], [5.176, 10.099, 6.935], [4.969, 8.501, 7.157], [7.59, 0.715, 6.468], [5.26, 8.522, 13.953], [6.834, 6.437, 9.831], [8.616, 7.689, 7.701], [5.144, 10.04, 13.378], [1.854, 3.055, 9.767], [9.894, 9.427, 10.986], [2.608, 6.528, 8.832], [6.018, 0.808, 11.269], [9.007, 10.452, 6.252], [2.475, 3.94, 10.97], [2.113, 7.499, 11.563], [7.028, 10.317, 10.443], [2.128, 7.828, 14.357], [3.49, 7.952, 6.712], [2.86, 2.153, 13.887], [9.424, 7.986, 15.05], [8.051, 2.506, 9.33], [2.302, 0.72, 14.393], [8.546, 9.016, 5.5], [9.659, 8.654, 12.358], [6.987, 0.029, 8.852], [0.841, 7.789, 7.356], [8.214, 6.169, 5.73], [1.482, 3.083, 6.125], [0.748, 10.37, 11.028], [2.742, 7.111, 13.041], [6.249, 7.796, 6.419], [5.566, 3.624, 7.374], [1.656, 4.365, 12.312], [3.483, 3.107, 15.026], [8.612, 10.448, 10.81], [2.477, 4.132, 6.893], [10.492, 2.224, 8.069], [9.028, 3.303, 13.059], [4.369, 7.103, 10.69], [3.461, 10.377, 11.431], [4.102, 1.919, 12.832], [5.664, 2.043, 7.687], [4.088, 3.887, 6.746], [4.992, 8.235, 8.746], [2.243, 10.475, 10.381], [6.736, 4.058, 6.326], [0.259, 2.956, 10.312], [9.41, 3.754, 6.143], [3.557, 0.621, 22.173], [8.849, 0.456, 20.045], [2.144, 5.877, 22.658], [7.305, 7.057, 18.434], [2.47, 4.502, 18.438], [8.765, 2.379, 24.137], [8.767, 9.375, 24.139], [2.398, 5.847, 20.572], [1.029, 0.628, 22.372], [6.28, 4.129, 22.373], [0.708, 9.378, 24.184], [6.007, 5.595, 17.999], [10.061, 0.627, 23.765], [7.141, 3.97, 18.589], [6.582, 3.614, 14.114], [2.146, 9.377, 22.658], [5.116, 2.597, 20.832], [8.766, 5.879, 24.14], [5.293, 3.974, 16.71], [8.666, 4.205, 20.04], [8.08, 2.322, 20.576], [4.566, 8.586, 15.435], [0.205, 0.619, 18.988], [1.563, 9.287, 16.668], [3.415, 7.472, 19.935], [10.439, 2.021, 17.455], [8.809, 7.622, 22.18], [3.515, 9.375, 24.131], [8.809, 0.623, 22.182], [0.707, 2.378, 24.186], [0.838, 9.23, 18.921], [2.361, 9.186, 20.367], [0.731, 5.497, 18.321], [6.281, 0.63, 22.372], [3.556, 4.125, 22.175], [1.028, 4.127, 22.37], [4.809, 7.627, 23.76], [6.79, 8.081, 13.878], [7.397, 9.379, 22.665], [2.144, 2.379, 22.657], [7.577, 9.406, 20.446], [5.955, 2.378, 24.186], [7.596, 5.851, 20.609], [6.919, 6.032, 16.046], [8.563, 1.411, 18.202], [4.808, 0.627, 23.758], [10.061, 4.127, 23.764], [8.309, 7.62, 16.717], [2.438, 2.435, 20.526], [1.03, 7.627, 22.372], [6.282, 7.629, 22.374], [3.646, 4.113, 20.123], [4.809, 4.127, 23.759], [5.956, 5.877, 24.187], [10.216, 3.668, 18.801], [2.894, 7.575, 16.446], [8.997, 3.283, 15.935], [7.396, 2.379, 22.664], [3.514, 2.376, 24.128], [3.516, 5.879, 24.129], [0.709, 5.876, 24.184], [10.061, 7.627, 23.764], [4.242, 2.698, 18.544], [8.63, 7.609, 20.009], [3.558, 7.623, 22.173], [7.094, 9.208, 16.709], [1.431, 6.144, 16.302], [8.806, 4.126, 22.182], [7.396, 5.878, 22.666], [5.955, 9.38, 24.186], [3.024, 3.187, 17.006], [10.098, 0.786, 15.784], [1.629, 3.016, 13.221], [0.182, 4.972, 12.028], [8.532, 5.908, 13.137], [8.53, 7.704, 13.442], [1.979, 1.62, 17.383], [1.954, 7.357, 18.467], [0.752, 9.874, 14.91], [9.518, 5.761, 16.985], [10.375, 5.002, 15.342], [10.082, 9.138, 20.409], [6.908, 2.215, 17.932], [7.918, 2.195, 14.604], [4.082, 1.144, 20.012], [9.619, 8.277, 18.11], [5.994, 0.7, 18.717], [4.312, 6.223, 16.742], [4.229, 8.634, 18.166], [9.997, 6.04, 19.795], [4.77, 5.848, 19.56], [5.365, 10.075, 17.025], [0.938, 3.69, 16.454], [5.43, 5.023, 15.018], [4.348, 7.402, 13.182]]}, "run_times": ["melt and quench of 2 cells with the learned potential PET-MAD, 64 runs (167 atoms): 2,151 to 11,276 s each on 4 vCPUs (AMD EPYC, Intel Xeon).", "r²SCAN relaxation, 127 runs (167 atoms): 520 to 3,984 s each on 16 vCPUs (AMD EPYC, Intel Xeon).", "HSE06 single point, 4 runs (167 atoms): 663 to 1,108 s each on 16 vCPUs (AMD EPYC, Intel Xeon)."]}